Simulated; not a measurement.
{"formula": "Cs2KAg3As2", "space_group": "R-3m", "property": "refractive index and optical absorption", "method": {"name": "r²SCAN+rVV10 by independent particles, moved to HSE06's gap, without excitons, local fields, phonons or spin–orbit coupling", "program": "dft", "known_error": "In our tests on 54 crystals with direct gaps over 1.2 eV, it missed the refractive index measured below the gap by 3% on average, while Abbe numbers were about a quarter too high, and absorption near the edge was often only half the measured."}, "notes": ["The onsets share the error of HSE06's gap. In our tests on 80 compounds of Cu or Ag, HSE06 missed the measured gap by 0.35 eV on average, and was usually too narrow.", "Coordinates of k are in the reciprocal axes of the conventional cell.", "The remaining notes are on the crystal's structure and ground state.", "The gap in r²SCAN+rVV10 is typically 20 to 30% too narrow, by our tests."], "structure": {"cell": {"a": 6.313, "c": 21.737}, "sites": [["Cs", "6c", 0, 0, 0.4095], ["K", "3a", 0, 0, 0], ["Ag", "9d", 0.5, 0, 0.5], ["As", "6c", 0, 0, 0.2481]], "relaxed_in": "r²SCAN+rVV10", "starting_structure": "a calculated one, made by putting other elements into a structure from the Materials Project or the Crystallography Open Database and relaxing it with the learned potential PET-OMat"}, "values": {"refractive_index_at_long_wavelengths": 2.65, "electronic_permittivity": 7.04, "refractive_index_at_589_nm": 3.25, "refractive_index_at_589_nm_by_polarisation": {"across c": 3.32, "along c": 3.1}, "birefringence_at_long_wavelengths": 0.031, "birefringence_at_589_nm": 0.222, "abbe_number": null, "onset_of_direct_absorption_at_1_per_μm_eV": 2.22, "onset_above_band_gap_eV": 0.28, "onset_of_direct_absorption_at_10_per_μm_eV": 2.53, "direct_absorption_at_589_nm_per_μm": 0, "efficiency_of_an_ideal_solar_cell_0.5_μm_thick_by_direct_absorption_percent": 15.2}, "ground_state": {"method": "r²SCAN+rVV10", "program": "dft", "energy_above_hull_meV_per_atom": 64, "magnetic_order": "none"}, "notes_on_the_results": {"notes": ["Every transition is moved up by 0.32 eV, which makes the least direct gap 2.22 eV, as in HSE06. The band gap in HSE06 is 1.94 eV, and without phonons nothing is absorbed between the two.", "The transition across r²SCAN+rVV10's least direct gap, at the zone-boundary point k = (0, 0, 1.5), is allowed: its Kane energy 2|p|²/m is 2.86 eV, as a mean over polarisations (4.3 across c and 0.00 along c). That is summed over the 2 transitions within about 0.03 eV of the lowest.", "Some polarisation reaches 1 per μm at 2.22 eV, and at 2.55 eV all of them do, a spread of 0.32 eV. By axis, it is first reached at 2.22 eV across c and 2.55 eV along c.", "Up to 9 eV, the mean ε₂, smoothed by 0.1 eV, has peaks of 10 at 2.8 eV, 11 at 3.8 eV and 3.0 at 6.6 eV.", "The mean index rises by 1.0014 from 656 to 486 nm, for an Abbe number of 2.3, which doesn't count, since the crystal absorbs at or near those wavelengths.", "Sunlight (AM1.5G) offers 15.9 mA/cm² above the band gap of 1.94 eV, of which a film 500 nm thick on a mirror, with no reflection at its front, absorbs 10.1 by direct transitions. With only the radiative loss of a perfect absorber with that gap, a film's efficiency would be 15.2%."]}, "run_times": {"this_property": ["HSE06 single point with band energies (8 atoms, 50 k-points, bands at 4 k-points): 35 s on 16 vCPUs (Intel Xeon).", "r²SCAN+rVV10 single point with independent-particle optics (8 atoms, 108 k-points, 101 bands, k·p interpolation between the k-points): 44 s on 4 vCPUs (Intel Xeon).", "r²SCAN+rVV10 single point with independent-particle optics (8 atoms, 108 k-points, 1 k-point for the optics, 16 empty bands): 26 s on 4 vCPUs (Intel Xeon).", "Together these used 14 vCPU-minutes."]}}